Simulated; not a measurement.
{"material": "amorphous SiO₂/largely crystalline HfO₂ with an oxide layer of 75% Po and 25% Lu", "family": "dipole layers between amorphous silica and largely crystalline hafnia", "design": {"dopant": "Lu", "codopant": "Po", "share": 75}, "added_cations_1e14_per_cm2": {"Lu": 1.81, "Po": 5.44}, "method": "Learned potentials made this structure. NEP89 quenched the two films, and PET-MAD relaxed them, and then, with every mass set to 25 u, melted the middle of the stack at 5000 K, held it at 3200 K for 4.5 ps, cooled it to 1400 K in 9 ps and then to 100 K, and relaxed it. r²SCAN at 500 eV (PAW, Γ point, dipole correction) then relaxed it for up to 12 steps, towards 0.12 eV/Å. Atoms tagged 0 stayed where the potentials put them, and those tagged 2 moved as one body. The undoped stacks' and crystalline oxides' values were calculated beforehand in the DFT code, with the same PAW files. A threshold shift is the vacuum step of a blank, which is the same stack with a layer of HfO₂, less this stack's.", "check_against_measurements": "This method missed its check: for six elements, differences between mean shifts were 0.32 V off, where 0.25 was allowed and predicting no change gives 0.44. That supports a large change's direction, and not its size. The other quantities are unchecked. No measured shift was compared for Lu. No measured shift was compared for Po.", "limits": "There is no silicon channel, gate metal or fixed charge, and the layer was put at the interface by hand. The potentials have no explicit long-range electrostatics. PET-MAD's energies favour large dipoles more than r²SCAN's do, so it probably exaggerates differences between layers. The slab's free faces can set its gap. The melt's height is fixed by an assumed volume for each oxide, which the added thickness mostly repeats.", "note": "This is one small glass. Its step scatters from glass to glass by 0.6 to 1.2 V, depending on the layer, so only the mean of many is a prediction. A state's shares are as the DFT code divides it among the atoms, and another division would give other shares.", "zero_of_the_shifts": "The blank only adds HfO₂ to HfO₂, which should shift nothing, yet its vacuum step lies 0.26 ± 0.05 V from that of the stack with no layer, for an unknown cause. So the zero of these shifts is unsure by about that much, and those from the blank were mostly more negative than the measured ones.", "threshold_shift_of_all_cells_V": {"mean": -0.796, "standard_error": 0.071, "cells": 125, "mean_from_the_stack_with_no_layer": -0.527}, "r2SCAN": {"vacuum_step_hafnia_less_silica_eV": -0.468, "slab_gap_eV": 1.523, "highest_filled_state_shares": {"O": 0.34, "Si": 0.01, "Hf": 0.01, "Po": 0.64, "Lu": 0.0}, "lowest_empty_state_shares": {"O": 0.47, "Si": 0.03, "Hf": 0.03, "Po": 0.44, "Lu": 0.03}, "threshold_shift_V": -0.96, "largest_force_left_eV_per_angstrom": 0.882, "dopants": {"Lu": {"effective_coordination_number": 5.87, "oxygen_bond_angstrom": 2.253, "share_of_its_oxygens_on_Si": 0.38, "share_of_its_oxygens_on_Hf": 0.62}, "Po": {"effective_coordination_number": 4.07, "oxygen_bond_angstrom": 2.147, "share_of_its_oxygens_on_Si": 0.33, "share_of_its_oxygens_on_Hf": 0.62}}, "Si_O_Si_bridges": 39, "oxygens_on_one_Si": 18, "O_O_bonds": 1}, "structure_from_the_learned_potentials": {"cell_angstrom": [10.5, 10.5, 29.0], "elements": "O Si Si Si O O O Si O O O Si Si O Si O Si Si Si O Si O O Si O O O Si Si O O O O O Si O O Si O O Si O O O O Si O O Si O O O O Si O Si O O O Si Si O O Si O O O O O O O O O O O O O O O Hf O O O Hf O O O Hf O O Hf O Hf O O O O Hf O O O Hf O O Hf O O Hf Hf Hf O O O Hf O Hf O O O O O Hf Hf Hf Hf O O O Hf Hf O O Hf O O O Hf Hf Hf O Hf O O O O Po O O O Lu O O O O O O Po O Lu O Po O O Po O Po Po", "tags": "00111100000110111001000110100110001110100111110011010100111110001101111012212111111212121221211121122221122121122121221212122111122212221121222111111111111111111111111", "positions_angstrom": [[3.377, 3.662, 5.767], [4.443, 4.417, 6.751], [7.244, 6.693, 8.875], [5.171, 2.183, 16.124], [10.099, 3.818, 12.465], [2.172, 7.993, 11.438], [4.053, 10.207, 8.216], [3.452, 9.07, 7.213], [10.32, 10.194, 5.581], [0.429, 7.787, 6.864], [9.6, 4.135, 7.079], [0.66, 1.644, 16.9], [4.516, 10.061, 9.802], [0.727, 4.237, 5.123], [7.004, 5.622, 14.045], [3.504, 0.588, 10.597], [1.072, 8.059, 12.608], [1.226, 7.245, 8.212], [0.24, 4.218, 8.197], [4.019, 6.789, 12.641], [5.361, 7.169, 6.695], [0.87, 9.965, 8.036], [9.397, 2.346, 5.09], [9.723, 7.45, 10.409], [0.941, 1.276, 9.741], [4.699, 8.564, 6.309], [6.62, 6.072, 10.223], [9.644, 3.925, 5.492], [10.428, 0.563, 8.711], [0.983, 9.358, 13.574], [9.048, 0.026, 9.52], [4.219, 6.012, 6.628], [7.773, 5.666, 7.723], [6.551, 6.678, 5.703], [2.168, 1.576, 10.785], [5.25, 3.871, 10.662], [10.183, 3.788, 9.666], [0.819, 9.331, 6.536], [7.62, 0.705, 17.719], [2.749, 7.837, 8.051], [1.814, 3.294, 5.97], [8.439, 7.656, 9.413], [1.421, 1.279, 12.199], [5.882, 0.286, 13.091], [1.231, 3.035, 17.539], [3.604, 7.264, 11.135], [6.019, 4.172, 6.358], [0.948, 5.666, 8.309], [7.636, 10.493, 10.471], [6.119, 0.012, 9.852], [9.992, 1.498, 7.457], [10.136, 8.328, 11.777], [1.41, 1.772, 5.56], [3.842, 4.22, 9.878], [2.364, 9.515, 6.085], [7.235, 5.285, 6.213], [7.948, 6.941, 13.856], [2.748, 3.135, 10.482], [0.497, 7.816, 9.515], [9.516, 4.337, 11.06], [6.508, 4.78, 11.139], [4.112, 3.984, 8.276], [5.928, 7.349, 8.223], [10.37, 1.303, 5.876], [9.665, 5.951, 10.982], [7.908, 3.972, 11.038], [1.483, 3.366, 7.568], [1.142, 6.671, 13.496], [4.436, 8.516, 10.442], [7.81, 9.281, 11.542], [3.478, 5.821, 10.258], [8.346, 4.826, 5.097], [1.8, 0.757, 16.176], [3.494, 5.258, 22.093], [10.493, 0.007, 22.09], [8.829, 9.212, 19.771], [6.993, 7.785, 21.902], [4.092, 3.072, 19.129], [3.158, 5.604, 15.477], [3.256, 4.61, 19.921], [5.018, 6.425, 20.2], [1.546, 3.872, 20.244], [9.004, 1.215, 20.305], [10.494, 3.784, 23.478], [1.696, 1.153, 20.236], [8.742, 2.49, 23.85], [1.401, 7.826, 17.756], [1.744, 1.121, 22.372], [5.219, 3.688, 16.614], [5.243, 7.743, 23.858], [3.494, 3.783, 23.475], [1.211, 4.128, 14.792], [5.245, 1.12, 22.372], [0.091, 0.995, 18.279], [1.976, 6.422, 20.263], [7.876, 4.282, 14.33], [3.492, 2.532, 21.889], [8.229, 0.44, 15.858], [4.814, 1.099, 17.287], [1.748, 4.93, 23.909], [3.494, 0.005, 22.086], [8.744, 6.376, 22.39], [1.743, 2.49, 23.843], [6.608, 1.806, 15.355], [9.74, 3.549, 14.478], [8.744, 10.187, 23.906], [10.494, 5.26, 22.097], [8.656, 5.102, 17.902], [10.493, 9.04, 23.485], [4.885, 5.642, 16.804], [3.074, 5.312, 17.999], [5.244, 2.489, 23.844], [10.486, 2.536, 21.891], [1.422, 4.938, 16.749], [5.244, 4.929, 23.908], [0.024, 10.246, 19.883], [10.485, 7.787, 21.903], [8.741, 7.744, 23.864], [4.552, 7.552, 17.509], [6.992, 2.533, 21.89], [5.442, 0.83, 20.229], [8.743, 1.123, 22.375], [7.322, 0.141, 19.534], [5.246, 6.372, 22.386], [6.995, 3.782, 23.477], [1.463, 8.949, 19.881], [0.201, 5.344, 18.4], [8.582, 9.646, 14.055], [6.78, 7.132, 19.524], [3.494, 9.038, 23.481], [6.996, 5.258, 22.094], [1.745, 10.186, 23.903], [0.052, 2.762, 19.685], [5.243, 10.185, 23.904], [1.741, 7.744, 23.856], [8.746, 4.931, 23.91], [5.037, 9.444, 17.05], [3.712, 1.185, 19.364], [6.994, 9.038, 23.484], [4.053, 2.061, 14.903], [1.744, 6.373, 22.386], [6.995, 0.005, 22.09], [3.492, 7.783, 21.901], [8.91, 3.459, 18.876], [3.663, 9.844, 18.56], [0.147, 7.162, 19.429], [5.913, 6.012, 15.148], [9.727, 9.667, 16.445], [1.15, 7.115, 16.517], [9.864, 0.107, 12.496], [6.223, 5.196, 12.666], [9.703, 4.804, 16.156], [3.887, 9.505, 15.379], [6.314, 8.969, 18.86], [8.487, 6.186, 19.989], [6.692, 9.456, 15.724], [6.764, 8.853, 13.512], [6.663, 5.758, 18.005], [3.367, 7.946, 19.45], [8.924, 7.206, 17.467], [2.688, 5.263, 13.553], [8.007, 1.289, 11.409], [8.735, 1.679, 13.85], [2.838, 0.414, 14.433], [9.908, 1.942, 15.901], [9.698, 7.818, 15.69], [6.816, 2.076, 13.091]]}, "structure_after_r2SCAN": {"cell_angstrom": [10.5, 10.5, 29.0], "elements": "O Si Si Si O O O Si O O O Si Si O Si O Si Si Si O Si O O Si O O O Si Si O O O O O Si O O Si O O Si O O O O Si O O Si O O O O Si O Si O O O Si Si O O Si O O O O O O O O O O O O O O O Hf O O O Hf O O O Hf O O Hf O Hf O O O O Hf O O O Hf O O Hf O O Hf Hf Hf O O O Hf O Hf O O O O O Hf Hf Hf Hf O O O Hf Hf O O Hf O O O Hf Hf Hf O Hf O O O O Po O O O Lu O O O O O O Po O Lu O Po O O Po O Po Po", "tags": "00111100000110111001000110100110001110100111110011010100111110001101111012212111111212121221211121122221122121122121221212122111122212221121222111111111111111111111111", "positions_angstrom": [[3.377, 3.662, 5.767], [4.443, 4.417, 6.751], [7.278, 6.722, 8.859], [5.731, 2.142, 15.94], [10.362, 3.905, 12.311], [2.189, 7.69, 11.572], [4.053, 10.207, 8.216], [3.452, 9.07, 7.213], [10.32, 10.194, 5.581], [0.429, 7.787, 6.864], [9.6, 4.135, 7.079], [1.274, 1.545, 16.585], [4.54, 10.129, 9.782], [0.727, 4.237, 5.123], [7.4, 5.648, 13.824], [3.538, 0.688, 10.547], [1.034, 8.23, 12.602], [1.226, 7.245, 8.212], [0.24, 4.218, 8.197], [4.556, 6.862, 12.448], [5.361, 7.169, 6.695], [0.87, 9.965, 8.036], [9.397, 2.346, 5.09], [9.743, 7.546, 10.365], [0.848, 1.155, 9.953], [4.699, 8.564, 6.309], [6.742, 6.066, 10.218], [9.644, 3.925, 5.492], [10.428, 0.563, 8.711], [1.294, 9.706, 13.18], [9.018, -0.034, 9.383], [4.219, 6.012, 6.628], [7.773, 5.666, 7.723], [6.551, 6.678, 5.703], [2.262, 1.713, 10.768], [5.347, 3.876, 10.584], [10.243, 3.754, 9.64], [0.819, 9.331, 6.536], [8.312, 0.629, 17.488], [2.749, 7.837, 8.051], [1.814, 3.294, 5.97], [8.515, 7.679, 9.275], [1.693, 1.644, 12.265], [6.026, 0.351, 12.964], [1.869, 2.897, 17.299], [3.71, 7.273, 11.147], [6.019, 4.172, 6.358], [0.948, 5.666, 8.309], [7.644, 10.398, 10.388], [6.127, 0.111, 9.772], [9.992, 1.498, 7.457], [10.166, 8.542, 11.62], [1.41, 1.772, 5.56], [3.925, 4.281, 9.86], [2.364, 9.515, 6.085], [7.235, 5.285, 6.213], [8.169, 6.981, 13.297], [2.771, 3.221, 10.355], [0.557, 7.859, 9.502], [9.623, 4.412, 11.003], [6.63, 4.736, 11.084], [4.112, 3.984, 8.276], [5.928, 7.349, 8.223], [10.37, 1.303, 5.876], [9.699, 6.022, 10.88], [8.044, 3.932, 10.949], [1.483, 3.366, 7.568], [0.598, 7.199, 13.768], [4.352, 8.626, 10.409], [7.558, 9.041, 11.256], [3.568, 5.851, 10.212], [8.346, 4.826, 5.097], [2.36, 0.71, 15.741], [4.319, 5.145, 21.822], [11.318, -0.106, 21.819], [9.603, 9.066, 19.51], [7.818, 7.672, 21.632], [4.981, 3.055, 18.905], [3.73, 5.499, 15.344], [4.049, 4.554, 19.666], [5.885, 6.371, 19.957], [2.387, 3.728, 20.0], [9.82, 1.074, 20.04], [11.319, 3.671, 23.208], [2.458, 1.041, 19.948], [9.567, 2.378, 23.579], [1.851, 7.69, 17.341], [2.568, 1.008, 22.102], [5.912, 3.656, 16.343], [6.068, 7.63, 23.588], [4.319, 3.67, 23.205], [1.724, 3.887, 14.656], [6.07, 1.007, 22.102], [0.828, 0.789, 17.95], [2.782, 6.321, 20.002], [8.39, 4.436, 14.217], [4.317, 2.419, 21.619], [8.818, 0.317, 15.598], [5.394, 1.062, 17.106], [2.572, 4.818, 23.639], [4.318, -0.108, 21.816], [9.568, 6.263, 22.119], [2.568, 2.377, 23.573], [7.139, 1.66, 15.172], [10.239, 3.557, 14.321], [9.569, 10.074, 23.636], [11.319, 5.147, 21.826], [9.312, 4.916, 17.785], [11.318, 8.927, 23.215], [5.453, 5.587, 16.598], [3.723, 5.163, 17.765], [6.068, 2.376, 23.574], [11.311, 2.423, 21.621], [2.063, 4.836, 16.467], [6.069, 4.816, 23.638], [0.817, 10.111, 19.593], [11.31, 7.674, 21.633], [9.566, 7.631, 23.594], [5.157, 7.488, 17.35], [7.817, 2.42, 21.62], [6.248, 0.776, 19.972], [9.568, 1.01, 22.105], [8.094, 0.043, 19.296], [6.071, 6.259, 22.116], [7.82, 3.67, 23.207], [2.198, 8.775, 19.52], [0.907, 5.153, 18.214], [8.751, 9.845, 13.627], [7.672, 7.086, 19.214], [4.319, 8.926, 23.211], [7.82, 5.146, 21.824], [2.57, 10.073, 23.633], [0.89, 2.65, 19.383], [6.067, 10.072, 23.634], [2.566, 7.631, 23.586], [9.57, 4.818, 23.64], [5.638, 9.354, 16.856], [4.512, 1.183, 19.13], [7.819, 8.925, 23.214], [4.61, 2.038, 14.739], [2.569, 6.26, 22.116], [7.819, -0.108, 21.819], [4.316, 7.67, 21.631], [9.644, 3.297, 18.752], [4.409, 9.794, 18.461], [0.839, 7.015, 19.163], [6.453, 6.183, 14.995], [10.279, 9.443, 15.924], [1.448, 6.988, 16.175], [10.307, 0.444, 12.272], [6.472, 4.997, 12.65], [10.252, 4.777, 16.0], [4.505, 9.51, 15.174], [7.032, 8.909, 18.645], [9.286, 6.034, 19.888], [7.308, 9.307, 15.649], [7.022, 8.816, 13.324], [7.346, 5.63, 17.803], [4.194, 7.902, 19.379], [9.541, 7.063, 17.629], [3.299, 5.099, 13.323], [8.157, 1.118, 11.36], [9.175, 1.791, 13.64], [3.521, 0.395, 14.14], [10.436, 1.862, 15.704], [9.936, 7.502, 15.512], [7.15, 2.01, 13.02]]}, "run_times": ["melt and quench of 2 cells with the learned potential PET-MAD, 64 runs (167 atoms): 2,198 to 5,566 s each on 4 vCPUs (AMD EPYC, Intel Xeon).", "r²SCAN relaxation, 126 runs (167 atoms): 464 to 2,508 s each on 16 vCPUs (AMD EPYC, Intel Xeon).", "HSE06 single point, 4 runs (167 atoms): 649 to 1,400 s each on 16 vCPUs (AMD EPYC, Intel Xeon)."]}